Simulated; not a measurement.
{"formula": "Gd2W4O15", "space_group": "P2_1/c", "property": "surface energy and band edges", "of": {"face": "(0 1 1)", "termination": "O, with 2 O at 0.35 Å beneath it as cut"}, "method": {"name": "r²SCAN on a slab, with HSE06 for the band edges that are marked so", "program": "dft", "known_error": "Magnets with a gap are untested, and on ten faces of other crystals ionisation energies were on average 0.8 eV too low in r²SCAN and 0.4 eV off in HSE06, and up to 1.7 and 1.1 too low."}, "notes": ["The slab was started in the crystal's magnetic order, and no other was tried at the face.", "The band edges are the crystal's own, and leave out the face's states in the gap.", "The moments are sizes, for each element's outermost atoms, however deep those lie. Each is within a sphere whose radius is about 0.4 of its atom's shortest bond, so a change in that bond at the face changes the value by that alone.", "The cut breaks 6.2 Gd–O (2.30 to 2.32 Å) bonds per nm², for the two new faces together.", "The slab's atoms weren't shaken in DFT, so any distortion that orders the orbitals at the face may have been missed. In our tests with a U on six faces whose ions have a choice of orbitals, shaking lowered two surface energies, by 12 and 23%.", "The slab is bare and stoichiometric. A learned potential (PET-OMat, with Tb for Gd) chose its cut and starting positions, from which r²SCAN relaxed it, with its middle held. A reconstruction may have been missed.", "The values leave out spin–orbit coupling.", "The remaining notes are on the crystal's structure and ground state.", "In a wide-gap oxide of Ti, V, Nb, Ta, Mo or W, the gap in r²SCAN is typically 0 to 15% below the measured edge of absorption, by our tests.", "r²SCAN can choose the wrong magnetic order, or give one to a crystal that really has none."], "caution": "The crystal's structure or ground state is in some doubt; see the notes after the results.", "values": {"surface_energy_J_per_m2": 0.57, "ionisation_energy_eV": 8.16, "electron_affinity_eV": 3.76, "ionisation_energy_hse06_eV": 8.94, "electron_affinity_hse06_eV": 3.46, "gap_at_face_eV": 3.67, "filled_surface_states_above_valence_top_eV": 0.58, "empty_surface_states_below_conduction_bottom_eV": 0.16, "tensile_surface_stress_averaged_over_directions_N_per_m": 0.1, "outer_atoms_move_out_from_slab_middle_A": {"O": -0.05}, "moment_within_spheres_of_topmost_atoms_μB": {"Gd": 6.82}, "their_moment_within_spheres_in_the_crystal_μB": {"Gd": 6.87}}, "structure": {"cell": {"a": 6.79, "b": 9.753, "c": 10.765, "beta": 105.64}, "sites": [["Gd", "4e", 0.2893, 0.0239, 0.7234], ["W", "4e", 0.1137, 0.0971, 0.1534], ["W", "4e", 0.4172, 0.7456, 0.9887], ["O", "2a", 0, 0, 0], ["O", "4e", 0.0567, 0.03, 0.2919], ["O", "4e", 0.1104, 0.2227, 0.6469], ["O", "4e", 0.2463, 0.6336, 0.3862], ["O", "4e", 0.2833, 0.6546, 0.0824], ["O", "4e", 0.3749, 0.0584, 0.1783], ["O", "4e", 0.3789, 0.1664, 0.9031], ["O", "4e", 0.4837, 0.1296, 0.6049]], "relaxed_in": "r²SCAN", "starting_structure": "a calculated one from the Materials Project", "slab": {"atoms": 126, "thickness_A": 21.3, "surface_cell": {"a": 6.79, "b": 14.53, "gamma": 78.5}}}, "ground_state": {"method": "r²SCAN", "program": "dft", "energy_above_hull_meV_per_atom": 24, "magnetic_order": "antiferromagnetic", "kind_of_order_is_decided_in_this_method": false}, "notes_on_the_results": {"notes": ["The remaining notes are on the crystal's structure and ground state.", "The magnetic order is undecided, since the lowest states are too close to rank with confidence."]}, "run_times": {"this_property": ["The learned potential PET-OMat, first guess at the structure, which DFT may not use (42 atoms): 14 s on 4 vCPUs (AMD EPYC).", "The learned potential PET-OMat, screening and relaxations of candidate slabs, 4 runs: from 3.2 min (at most 96 atoms, 1 face) to 17 min (at most 200 atoms, 7 faces) on 16 vCPUs, summing to 40 min.", "r²SCAN relaxation in a fixed cell (84 atoms, 6 k-points, spin-polarised, cell with vacuum, 8 steps): 9 s on one H100 GPU.", "r²SCAN relaxation in a fixed cell, 5 runs (6 k-points, spin-polarised, cell with vacuum): from 1.8 min (42 atoms, 7 steps) to 12 min (126 atoms, 7 steps) on 16 vCPUs, summing to 28 min.", "r²SCAN single point, 4 runs (spin-polarised): from 64 s (42 atoms, 18 k-points) to 4.0 min (84 atoms, 6 k-points, cell with vacuum) on 4 vCPUs, summing to 9.8 min.", "r²SCAN single point, 2 runs (spin-polarised, cell with vacuum): 7 s (126 atoms, 6 k-points) and 10 s (84 atoms, 9 k-points) on one H100 GPU.", "r²SCAN single point, 9 runs (spin-polarised): from 37 s (84 atoms, 4 k-points, cell with vacuum) to 16 min (84 atoms, 48 k-points, cell with vacuum) on 16 vCPUs, summing to 38 min.", "r²SCAN single point with band energies, 3 runs (bands at 17 k-points, spin-polarised, cell with vacuum): from 4.4 min (84 atoms, 9 k-points) to 23 min (126 atoms, 6 k-points) on 16 vCPUs, summing to 34 min.", "r²SCAN single point with band energies (42 atoms, 12 k-points, bands at 1 k-point, spin-polarised): 2.6 min on 4 vCPUs (AMD EPYC 7R32).", "HSE06 single point with band energies (42 atoms, 12 k-points, bands at 2 k-points, spin-polarised): 2.0 min on 32 vCPUs (Intel Xeon).", "HSE06 single point, 3 runs (spin-polarised, cell with vacuum): from 3.0 min (42 atoms, 4 k-points) to 5.8 min (84 atoms, 2 k-points) on 16 vCPUs, summing to 14 min.", "Together these used 43 vCPU-hours and 26 s of an H100.", "These runs were for 4 cuts of its faces together."]}}